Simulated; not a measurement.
{"formula": "MgZnSe2", "space_group": "P-4m2", "property": "refractive index and optical absorption", "method": {"name": "r²SCAN+rVV10 by independent particles, moved to HSE06's gap, without excitons, local fields, phonons or spin–orbit coupling", "program": "dft", "known_error": "In our tests on 54 crystals with direct gaps over 1.2 eV, it missed the refractive index measured below the gap by 3% on average, while Abbe numbers were about a quarter too high, and absorption near the edge was often only half the measured."}, "notes": ["The onsets share the error of HSE06's gap. In our tests on 150 semiconductors to which it gave 1 to 4 eV, HSE06 missed the measured gap by 0.3 eV on average, and was up to about 1 eV too narrow in ionic ones.", "The remaining notes are on the crystal's structure and ground state.", "The gap in r²SCAN+rVV10 is typically 20 to 30% too narrow, by our tests."], "caution": "Some of these results are doubtful; see the notes after them.", "structure": {"cell": {"a": 4.08, "c": 5.817}, "sites": [["Mg", "1a", 0, 0, 0], ["Zn", "1c", 0.5, 0.5, 0.5], ["Se", "2g", 0, 0.5, 0.2629]], "relaxed_in": "r²SCAN+rVV10", "starting_structure": "an ordered model of a disordered alloy, made by putting other elements into a structure from the Materials Project or the Crystallography Open Database and relaxing it with the learned potential PET-OMat"}, "values": {"refractive_index_at_long_wavelengths": 2.27, "electronic_permittivity": 5.15, "refractive_index_at_589_nm": 2.39, "refractive_index_at_589_nm_by_polarisation": {"across c": 2.39, "along c": 2.38}, "birefringence_at_long_wavelengths": 0.012, "birefringence_at_589_nm": 0.016, "abbe_number": 14, "onset_of_direct_absorption_at_1_per_μm_eV": 2.97, "onset_above_band_gap_eV": 0.03, "onset_of_direct_absorption_at_10_per_μm_eV": 4.12, "direct_absorption_at_589_nm_per_μm": 0, "efficiency_of_an_ideal_solar_cell_0.5_μm_thick_by_direct_absorption_percent": 4.8}, "ground_state": {"method": "r²SCAN+rVV10", "program": "dft", "energy_above_hull_meV_per_atom": 30, "magnetic_order": "none"}, "notes_on_the_results": {"notes": ["Every transition is moved up by 0.51 eV, which makes the least direct gap 2.94 eV, as in HSE06. That is also its band gap.", "The transition across r²SCAN+rVV10's least direct gap, at Γ, is allowed: its Kane energy 2|p|²/m is 11.57 eV, as a mean over polarisations. That is summed over the 3 transitions within about 0.03 eV of the lowest.", "The polarisations' onsets lie close together: their spread, from where one reaches 1 per μm to where all do, is 0.02 eV.", "Up to 10 eV, the mean ε₂, smoothed, has peaks of 11 at 6.2 eV and 9.2 at 8.3 eV.", "Sunlight (AM1.5G) offers 2.2 mA/cm² above the band gap of 2.94 eV, of which a film 500 nm thick on a mirror, with no reflection at its front, absorbs 2.0. With only the radiative loss of a perfect absorber with that gap, a film's efficiency would be 4.8%.", "Spin–orbit coupling, which is left out, narrows the least direct gap by 0.14 eV, and may move the onsets by as much.", "The remaining notes are on the crystal's structure and ground state.", "Another structure of this formula, one from Alexandria in space group Pna2_1, lies 6 meV per atom below the crystal."]}, "run_times": {"this_property": ["HSE06 single point with band energies (4 atoms, 108 k-points, bands at 1 k-point): 11 s on 16 vCPUs (AMD EPYC).", "r²SCAN+rVV10 single point with independent-particle optics, 2 runs (4 atoms, 245 k-points): 7 s (1 k-point for the optics, 8 empty bands) and 37 s (19 empty bands) on 4 vCPUs (AMD EPYC).", "Together these used 5.9 vCPU-minutes."]}}